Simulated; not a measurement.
{"fragment": "H2O", "formula": "H2O", "covered_by": "O*, 12 in the cell, or 10.8 a nm²", "face": "CoSi₂(111)", "about": "Part of a network of reactions for the thermal atomic layer deposition of CoSi2 on itself. The slab was cut from the crystal at rev-vdW-DF2's lattice (a = 5.349 Å), and is 10.7 Å thick, with its lowest 50% of atoms held and Si outermost. In rev-vdW-DF2 it had the lowest surface energy of 18 endings of 9 low-index faces that aren't polar, each in its smallest cell, at chemical potentials midway between those of the film's equilibria with its two neighbouring solids. In rev-vdW-DF2's tests of this slab with Cl, CO and an adatom, a finer k-mesh than the energies' moved an energy of adsorption by up to 0.02 eV (1.6%), a wider cell (where the site was the same) by 0.01 eV (1.2%), and more held layers by 0.09 eV (7.5%), where the percentages are of those energies' mean size.", "method": "Plane-wave PAW DFT in our DFT code. rev-vdW-DF2 made the structures and vibrations, from starts that learned potentials proposed, and r²SCAN+rVV10, optB88-vdW and RPBE are single points on those structures. optB88-vdW is close kin to rev-vdW-DF2, so their agreement shows little. RPBE has no dispersion, so it binds large fragments too weakly, to the slab and to each other. A star marks what is adsorbed. Energies are electronic, with no zero-point energy unless they say so. PET-MAD ran with D3 dispersion. The slab is Co36Si72, with its lowest 54 atoms held, in a cell of 1.12 nm² by 27.5 Å, with a dipole correction. Its k-mesh is 2×2 shifted for structures and 3×3 shifted for energies, which are extrapolated from a Gaussian smearing of 0.2 eV. Each energy had a search for lower electronic states. rev-vdW-DF2's also tested for a magnet, and the other methods have spin only where it found one. In a bond or a structure the slab's atoms are marked (s) and the layer's (l), and z is from the slab's highest atom under the layer alone. Atoms count as bonded within 1.22 times the sum of their covalent radii plus 0.1 Å, and hollows of different stacking aren't told apart. Wavenumbers are with the slab held still, so by the reduced mass the stretch of a bond to one of its atoms is too low, by up to about half where that atom is much the lighter. The layer is held still too, so the stretch of a heavy atom's bond to one of its light atoms can be several times too low. The layer's copies are spectators, and whatever the equation names is added to them. Every structure has that same count, which stay whole on the slab but are arranged anew, and its energy is taken against the layer alone, as its own search arranged it, which needn't be the lowest way. What is added can squeeze the spectators into the rest of a small cell, which can cost more than on a wide face at this coverage. Only a metal atom that is added, bare or in a complex, may bond to spectators, and not if one of its ligands is their like. Any other bond to one counts as another species, and so as another step. Whether such a layer would form, or last at a process's temperature, isn't tested here.", "the_layer_alone_in_rev-vdW-DF2": {"copies_by_their_bonds": {"O to 1 Co and 1 Si": 4, "O to 2 Si": 4, "O to 2 Co and 1 Si": 2, "O to 1 Co and 2 Si": 2}, "copies_under_a_slab_atom": 1, "it_rebuilds_the_face": "It moves atoms of the slab by up to about 1.7 Å."}, "known_errors": ["Against 9 binding energies of H, O and small molecules on Ru, Rh and Ir, derived from measurements, the mean absolute error was 0.33 eV (29% of the mean size) in rev-vdW-DF2, 0.49 (43%) in r²SCAN+rVV10, 0.33 (29%) in optB88-vdW and 0.29 (25%) in RPBE. In rev-vdW-DF2, all of them were too strong. RPBE's error is mostly that of NH₃ and two alkanes, which it binds too weakly or not at all. In rev-vdW-DF2, 7 differences between them of over 0.2 eV (0.61 on average) were 25% off, and 100% had the right sign. So rev-vdW-DF2 missed our pass mark (0.2 eV and 25%, with differences under 50% off and 85% right in sign). Trends between faces are barely tested. No measured case had a halogen, a precursor or a large ligand, or was on Mo or a compound.", "That check is of clean faces. Among spectators only two values were checked, water's binding among O on Ru and CO's barrier to burning among O on Rh (with 0.44 of a layer, against the measured 0.5), and the mean absolute error was 0.18 eV (20% of the mean size) in rev-vdW-DF2, 0.33 (37%) in r²SCAN+rVV10, 0.18 (21%) in optB88-vdW and 0.27 (30%) in RPBE. These are too few for a pass.", "A lower arrangement may exist. A fragment that is no step's reactant has seldom had such a start.", "Of 161 random states and tops on covered faces, a search twice as long from another seed found one lower by over 0.1 eV for 29 (18%), by 1.12 eV at most, and only a higher one for 25. It found one for 1 of the 2 that had none.", "In 14 random cases with no spin in the narrower cells, VASP's r²SCAN+rVV10 gave the saddles' heights over their two ends within 0.008 eV of this program's on average (1.0% of their mean size), and 0.04 eV at worst."], "search": "The learned potential PET-MAD relaxed 65 starts, and then 32 changes to the lowest. Some were set aside, as it bonded to a spectator (39 starts); one of the slab's atoms left its site (14 starts); two spectators came within bonding distance (3 starts). Another learned potential relaxed the lowest again. DFT relaxed 1 of the proposed structures.", "reaction": "H2O(g) → H2O*", "its_energy_eV": {"covered": {"r²SCAN+rVV10": -0.92, "optB88-vdW": -0.87, "RPBE": -0.44, "signs": "agree"}, "clean": {"rev-vdW-DF2": -0.34, "r²SCAN+rVV10": -0.46, "optB88-vdW": -0.32, "RPBE": -0.02}}, "rise_from_the_clean_face_eV": {"r²SCAN+rVV10": -0.46, "optB88-vdW": -0.55, "RPBE": -0.41, "signs": "agree"}, "in_rev-vdW-DF2": {"bonded": "O to 1 Si", "bonded_on_the_clean_face": "O to 1 Si", "bonds_to_the_slab_Å": {"O1–Si(s)": [1.89]}, "own_bonds_Å": {"O1–H2": 0.98, "O1–H3": 0.98}, "bader_charge_e": 0.04, "bader_charges_e": {"O1": -1.21, "H2": 0.62, "H3": 0.63}, "work_function_eV": {"the_layer_alone": 6.02, "with_it": 4.53}, "to_the_nearest_spectators_Å": ["O1–O(l) 2.55", "O1–O(l) 2.58", "O1–O(l) 2.69"], "structure_Å": "O1 0.00 0.00 2.15; H2 -0.40 0.60 2.81; H3 -0.48 -0.86 2.16; Si(s) -0.17 0.62 0.37; O(l) -0.96 -0.64 -0.13; O(l) -0.94 1.99 0.79; O(l) 1.43 0.91 0.06"}, "notes_on_the_results": {"doubts": ["H2O*, with the layer, moves an atom of the slab by about 2.3 Å, so it doesn't simply lie on the face as that was cut."]}, "run_times": ["a search for a fragment's layers with the learned potential PET-MAD (126 atoms): 4,763 s on 16 vCPUs (AMD EPYC).", "anneals by molecular dynamics, and relaxations with a learned potential, and not DFT (120 atoms): 95 s on one shared H100.", "relaxations with a learned potential, and not DFT, 2 runs (120 to 123 atoms): 2 to 3 s each on one shared H100.", "rev-vdW-DF2 relaxation of a slab in our DFT code, 6 runs (120 to 123 atoms): 89 to 260 s each on 16 vCPUs (AMD EPYC, Intel Xeon).", "rev-vdW-DF2 single point on a slab in our DFT code, with a search for lower electronic states, 6 runs (120 to 123 atoms): 34 to 785 s each on 16 vCPUs (AMD EPYC, Intel Xeon).", "a search for a fragment's poses with the learned potential PET-MAD (111 atoms): 383 s on 16 vCPUs (AMD EPYC).", "a search for a fragment's poses among spectators with the learned potential PET-MAD (123 atoms): 1,600 s on 16 vCPUs (AMD EPYC).", "r²SCAN+rVV10 single point on a slab in our DFT code, with a search for lower electronic states, 3 runs (120 to 123 atoms): 193 to 283 s each on 16 vCPUs (AMD EPYC).", "optB88-vdW single point on a slab in our DFT code, with a search for lower electronic states, 3 runs (120 to 123 atoms): 50 to 137 s each on 16 vCPUs (AMD EPYC, Intel Xeon).", "RPBE single point on a slab in our DFT code, with a search for lower electronic states, 3 runs (120 to 123 atoms): 50 to 203 s each on 16 vCPUs (AMD EPYC).", "rev-vdW-DF2 force constants of an adsorbate by finite differences in our DFT code (123 atoms): 525 s on 16 vCPUs (Intel Xeon)."]}